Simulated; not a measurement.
{"formula": "YMg4Ni2", "space_group": "P4_2/mnm", "property": "electric field gradients and quadrupole couplings", "method": {"name": "r²SCAN", "program": "our DFT code", "known_error": "In our tests on 74 crystals, 83 quadrupole couplings of various elements lay typically 10% from the measured ones, and within 25% four times in five, though small ones can be far off."}, "notes": ["The gradients are for atoms at rest. Vzz is the tensor's principal value of largest size. A coupling is the size of eQVzz/h, for the isotope's tabulated quadrupole moment Q (Stone, IAEA, INDC(NDS)-0833, 2021).", "The gradient at Ni is less sure than the known error says. In our repeats of gradients over 0.3 × 10²¹ V/m² that passed our other checks, our DFT code's and VASP's sizes differed by over a quarter at 17 of 48 sites of Ni and 12 of 44 of Ir, against 4% of all others."], "caution": "Some of these results are doubtful; see the notes after them.", "structure": {"cell": {"a": 7.82, "c": 4.376}, "sites": [["Y", "2a", 0, 0, 0], ["Mg", "8i", 0.1696, 0.5805, 0], ["Ni", "4f", 0.2546, 0.2546, 0]], "relaxed_in": "r²SCAN", "starting_structure": "a guess, made by putting other elements into a known structure and scaling its cell"}, "values": {"sites": {"Y": {"Vzz_1e21_V_per_m2": -4.0, "asymmetry": 0.28}, "Mg": {"Vzz_1e21_V_per_m2": 1.14, "asymmetry": 0.18, "Vzz_axis": "at right angles to c", "isotope": "25Mg", "quadrupole_coupling_size_MHz": 5.51, "highest_NQR_line_MHz": 1.64}, "Ni": {"Vzz_1e21_V_per_m2": 2.74, "asymmetry": 0.47, "isotope": "61Ni", "quadrupole_coupling_size_MHz": 10.7, "highest_NQR_line_MHz": 5.57}}}, "ground_state": {"method": "r²SCAN", "program": "our DFT code", "energy_above_hull_meV_per_atom": 90, "magnetic_order": "none"}, "notes_on_the_results": {"notes": ["At Y and Ni, a coarser mesh of k-points may change the gradient by up to a quarter, or by 0.04 × 10²¹ V/m² where it is small."]}, "run_times": {"this_property": ["Our DFT code, r²SCAN single point with electric field gradients (14 atoms, 640 k-points): 14 s on 16 vCPUs (AMD EPYC).", "Our DFT code, r²SCAN single point with electric field gradients (14 atoms, 350 k-points): 24 s on 4 vCPUs (AMD EPYC).", "Together these used 5.3 vCPU-minutes."]}}